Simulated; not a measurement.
{"material": "amorphous Ge₄₇As₁₅Te₃₈", "family": "infrared chalcogenide glasses", "design": {"base": "Ge", "second": "As", "second_percent": 15, "third": "Te", "third_percent": 38, "fourth": null, "fourth_percent": 0}, "nominal_atomic_percent": {"As": 15.0, "Ge": 47.0, "Te": 38.0}, "method": "One cell of this glass, which learned potentials quenched from the melt and DFT then relaxed. One cell's values scatter about the glass's. The melts were cooled under a load, which was chosen to bring six trial glasses near their measured densities. So fast a quench leaves more disorder than a real glass has, and the composition may really crystallise or unmix. VASP then calculated the cells in r²SCAN+rVV10 at one k-point, without spin. A cell counts as relaxed if no force is over 0.15 eV/Å. A learned potential proposes how the ions follow a strain or a field, and directions in which it slides are pinned. That can leave one cell's modulus a fifth too high. The moduli are Voigt's averages, an upper bound. Neighbours are counted within 0.4 Å of the sum of their covalent radii but not across four-membered rings, and their means are over the atoms. The mean bond length averages each kind of bond's median. The formation energy is from the elements' crystals and molecules, whose runs had their own cutoff and k-meshes, with no correction. The electrons' responses are plain r²SCAN's. The spectrum is of independent electrons on a finer mesh, with the empty bands raised by HSE06's shift. Tauc's line is fitted where α is 100,000 to 400,000 per cm. The index is at 1550 nm, from that spectrum alone. The index leaves out the defects' absorption, below the Tauc gap or under 0.25 eV in r²SCAN. A nearly gapless cell's index can be a fifth from the others'.", "check_against_measurements": {"summary": "Against measurements on chalcogenide films and glasses, this method's mean error, and its root-mean-square error in a change, were: density 3% low and 4% (32 cases, and 1 with no value); Young's modulus 14% low and 20% (32 cases); index 7% high and 11% (18 cases); dielectric constant κ 4% high and 24% (8 cases, and 2 with no value); Tauc gap 22% low and 29% (27 cases). Over amorphous materials of all sorts, they were 1% high and 2% for 50 bond lengths, and 1% high and 13% for 53 coordination numbers. Between like materials the Tauc gap did no better than predicting no change. There were too few cases to judge dielectric constant κ. No formation energy or thermal conductivity was compared.", "properties": {"density": {"bar": "met", "least_change_taken_as_resolved": "10%"}, "Young's modulus": {"bar": "missed, with an error in a change of 20%, against a bar of 13% and 44% for predicting no change", "least_change_taken_as_resolved": "22%"}, "refractive index": {"bar": "missed, with an error in a change of 11%, against a bar of 3.5% and 22% for predicting no change", "least_change_taken_as_resolved": "13%"}, "mean bond length": {"bar": "missed, with an error in a change of 2.7% among films, against a bar of 2% and 22% for predicting no change", "least_change_taken_as_resolved": "4%"}, "mean coordination number": {"bar": "missed, with an error in a change of 13% (15% among films), against a bar of 10% and 69% for predicting no change", "least_change_taken_as_resolved": "17%"}}, "failed": {"Tauc gap, between like materials": "an error in a change of 29%, against a bar of 9% and 24% for predicting no change"}}, "doubts": ["Its gap in r²SCAN is under 0.25 eV on the spectrum's finer mesh, and defect levels often inflate such a cell's ε∞, which here is 20.2."], "atoms_in_the_cell": {"As": 16, "Ge": 48, "Te": 39}, "density_g_per_cm3": 5.394, "youngs_modulus_gpa": 30.933, "mean_coordination": 3.107, "mean_bond_length_angstrom": 2.633, "formation_energy_ev_per_atom": 0.097, "refractive_index": 4.909, "tauc_gap_ev": 0.382, "bulk_modulus_gpa": 23.87, "shear_modulus_gpa": 12.045, "electronic_dielectric_constant": 20.217, "hse06_gap_between_levels_at_gamma_ev": 0.52, "failures": [], "structure_from_the_learned_potential": {"cubic_cell_side_angstrom": 14.388, "positions_angstrom": {"As": [[8.743, 7.497, 3.286], [7.986, 4.09, 4.277], [13.603, 1.39, 1.718], [4.054, 3.711, 5.245], [1.773, 3.2, 8.469], [0.578, 3.151, 0.602], [5.158, 1.785, 8.626], [12.099, 11.655, 12.298], [0.637, 8.498, 6.226], [13.095, 9.969, 5.864], [2.041, 10.435, 13.903], [3.896, 3.939, 14.189], [11.136, 9.249, 7.184], [12.857, 8.414, 3.953], [10.906, 11.218, 8.625], [6.204, 6.746, 6.607]], "Ge": [[3.314, 2.038, 6.897], [13.838, 3.676, 12.794], [4.224, 8.193, 5.94], [11.741, 6.415, 10.959], [10.717, 12.804, 6.67], [2.787, 6.232, 13.455], [1.976, 5.707, 8.197], [2.353, 0.24, 5.267], [12.547, 9.249, 13.147], [10.528, 12.227, 0.893], [10.116, 3.647, 5.622], [8.743, 14.32, 7.293], [6.286, 4.38, 5.984], [1.405, 9.641, 8.245], [0.078, 9.285, 0.418], [14.225, 13.257, 8.997], [2.809, 3.33, 3.014], [8.349, 10.137, 6.168], [6.26, 1.591, 1.903], [9.032, 2.364, 7.47], [7.216, 5.877, 8.98], [5.277, 10.915, 8.093], [5.125, 7.563, 13.781], [12.937, 11.368, 10.018], [10.257, 5.937, 1.91], [7.843, 1.651, 3.875], [13.335, 1.906, 11.01], [13.723, 5.147, 1.369], [11.556, 2.58, 2.476], [10.024, 2.754, 12.948], [7.144, 10.748, 0.299], [3.895, 14.065, 13.59], [5.021, 13.407, 8.99], [14.023, 10.195, 2.685], [10.392, 11.405, 4.408], [7.533, 7.63, 11.266], [11.823, 7.298, 8.552], [10.598, 9.121, 3.269], [10.516, 2.845, 9.3], [5.887, 4.418, 12.818], [3.652, 3.134, 9.994], [8.978, 11.204, 10.359], [6.934, 3.426, 8.153], [8.296, 7.668, 5.681], [0.806, 0.201, 10.946], [3.362, 10.31, 1.589], [13.837, 13.345, 12.766], [6.306, 0.445, 13.97]], "Te": [[5.896, 9.669, 12.303], [12.25, 4.862, 3.648], [8.18, 13.019, 13.441], [1.807, 12.144, 7.635], [12.826, 14.33, 7.018], [5.075, 12.234, 1.252], [7.542, 9.588, 8.719], [2.575, 5.802, 5.523], [10.484, 9.322, 0.608], [3.807, 8.667, 8.689], [10.084, 8.504, 11.426], [7.267, 2.226, 12.217], [6.712, 0.037, 5.634], [1.971, 10.789, 3.759], [3.816, 0.84, 2.789], [9.302, 3.326, 1.293], [13.839, 6.286, 7.088], [1.002, 12.721, 0.395], [2.866, 2.127, 12.282], [10.893, 0.747, 10.815], [0.745, 2.287, 4.569], [12.557, 12.377, 2.995], [0.902, 5.5, 11.592], [12.08, 0.527, 14.102], [5.718, 10.687, 5.47], [10.46, 0.979, 4.205], [7.604, 6.246, 13.668], [5.929, 4.215, 1.867], [8.585, 12.359, 2.794], [7.72, 13.62, 9.627], [13.002, 3.441, 8.877], [4.749, 5.482, 10.603], [14.206, 9.075, 10.245], [9.549, 4.73, 10.89], [9.707, 6.017, 7.259], [11.968, 5.324, 13.801], [3.926, 12.615, 11.306], [1.225, 6.994, 1.329], [4.944, 8.272, 1.946]]}}, "structure_relaxed_by_dft": {"cubic_cell_side_angstrom": 14.381, "positions_angstrom": {"As": [[8.725, 7.569, 3.229], [7.945, 4.121, 4.262], [13.474, 1.395, 1.736], [3.973, 3.702, 5.27], [1.688, 3.213, 8.526], [0.558, 3.051, 0.613], [5.038, 1.731, 8.676], [12.299, 11.659, 12.259], [0.694, 8.453, 6.165], [13.161, 9.982, 5.862], [2.153, 10.414, 13.983], [3.985, 4.132, 14.295], [11.237, 9.2, 7.245], [12.941, 8.382, 3.972], [10.943, 11.219, 8.633], [6.222, 6.71, 6.524]], "Ge": [[3.203, 2.049, 6.944], [13.868, 3.587, 12.749], [4.299, 8.17, 5.722], [11.736, 6.452, 11.185], [10.663, 12.747, 6.655], [2.812, 6.382, 13.554], [1.93, 5.712, 8.289], [2.103, 0.382, 5.231], [12.679, 9.188, 13.068], [10.569, 12.166, 0.897], [10.005, 3.665, 5.674], [8.641, 14.256, 7.234], [6.251, 4.319, 5.974], [1.539, 9.603, 8.152], [0.17, 9.226, 0.443], [14.268, 13.372, 8.816], [2.606, 3.376, 3.065], [8.395, 10.053, 6.102], [6.029, 1.788, 1.912], [8.961, 2.311, 7.504], [7.321, 5.779, 8.948], [5.391, 10.825, 8.083], [5.18, 7.662, 13.805], [13.046, 11.456, 9.934], [10.168, 5.969, 1.842], [7.676, 1.724, 3.847], [13.476, 1.82, 10.891], [13.72, 5.073, 1.417], [11.39, 2.61, 2.384], [9.978, 2.599, 12.87], [7.217, 10.853, 0.36], [3.798, 14.1, 13.483], [4.874, 13.332, 8.86], [14.058, 10.185, 2.676], [10.379, 11.285, 4.494], [7.53, 7.662, 11.3], [12.184, 7.539, 8.84], [10.676, 9.066, 3.27], [10.505, 2.746, 9.322], [5.909, 4.456, 12.791], [3.569, 3.124, 10.085], [8.986, 11.2, 10.352], [6.846, 3.361, 8.161], [8.329, 7.573, 5.633], [1.102, 0.164, 10.859], [3.45, 10.353, 1.692], [14.009, 13.379, 12.742], [6.15, 0.564, 13.983]], "Te": [[5.949, 9.755, 12.26], [12.071, 4.856, 3.653], [8.145, 13.223, 13.606], [1.942, 12.121, 7.633], [12.877, 14.078, 6.624], [5.145, 12.299, 1.383], [7.67, 9.517, 8.674], [2.555, 5.823, 5.591], [10.6, 9.229, 0.596], [3.896, 8.547, 8.537], [10.07, 8.584, 11.54], [7.168, 2.216, 12.115], [6.55, 0.116, 5.602], [1.967, 10.888, 3.792], [3.6, 0.863, 2.764], [9.184, 3.331, 1.103], [13.827, 6.296, 7.138], [0.991, 12.629, 0.502], [2.707, 2.072, 12.334], [11.049, 0.582, 10.698], [0.511, 2.459, 4.68], [12.514, 12.317, 2.993], [0.961, 5.55, 11.693], [12.115, 0.474, 14.038], [5.825, 10.707, 5.453], [10.246, 0.96, 4.033], [7.63, 6.244, 13.721], [5.612, 4.469, 2.028], [8.627, 12.267, 2.803], [7.605, 13.559, 9.555], [12.957, 3.344, 8.759], [4.804, 5.475, 10.604], [14.243, 9.051, 10.134], [9.552, 4.701, 10.898], [9.792, 6.029, 7.217], [11.962, 5.165, 13.833], [3.9, 12.614, 11.274], [1.247, 6.913, 1.471], [4.991, 8.293, 2.069]]}}, "run_times": ["melt and quench on a learned NEP in LAMMPS, and an anneal on PET-MAD-S 1.6, 6 runs (97 to 103 atoms): 923 to 2,064 s each on 4 vCPUs (AMD EPYC).", "r²SCAN+rVV10 relaxation in VASP, 6 runs (97 to 103 atoms): 335 to 6,723 s each on 16 vCPUs (AMD EPYC).", "r²SCAN response to a field in VASP, with no result, 3 runs: 131 to 384 s each on 16 vCPUs (AMD EPYC).", "r²SCAN+rVV10 elastic constants in VASP, 6 runs (97 to 103 atoms): 959 to 1,791 s each on 16 vCPUs (AMD EPYC, Intel Xeon).", "HSE06 levels in VASP, 4 runs (97 to 103 atoms): 199 to 423 s each on 16 vCPUs (AMD EPYC).", "r²SCAN optical spectrum in VASP, 4 runs (97 to 103 atoms): 378 to 813 s each on 16 vCPUs (AMD EPYC).", "r²SCAN response to a field in VASP (103 atoms): 3,058 s on 16 vCPUs (Intel Xeon).", "r²SCAN+rVV10 force constants in VASP (103 atoms): 1,716 s on 16 vCPUs (AMD EPYC)."]}